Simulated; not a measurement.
{"step": "AlH(Me-amd)* → AlH* + Me-amd*", "abbreviations": {"Me-amd": "N,N'-dimethylacetamidinate, C4H9N2"}, "face": "Cu(111)", "about": "Part of a network of reactions for the thermal atomic layer deposition of Cu on itself. The slab was cut from the crystal at rev-vdW-DF2's lattice (a = 3.608 Å), and is 6.2 Å thick, with its lowest 50% of atoms held. In rev-vdW-DF2's tests of this slab with Cl, CO and an adatom, a finer k-mesh than the energies' moved an energy of adsorption by up to 0.02 eV (1.4%), a wider cell (where the site was the same) by 0.03 eV (2.2%), and more held layers by 0.04 eV (3.0%), where the percentages are of those energies' mean size.", "method": "Plane-wave PAW DFT in our DFT code. rev-vdW-DF2 made the structures and vibrations, from starts that learned potentials proposed, and r²SCAN+rVV10, optB88-vdW and RPBE are single points on those structures. optB88-vdW is close kin to rev-vdW-DF2, so their agreement shows little, and RPBE has no dispersion, so it binds large fragments too weakly. A star marks what is adsorbed. Each fragment is alone in its cell on a clean face, where a film that grows is crowded and rough. Energies are electronic, with no zero-point energy unless they say so. The slab is Cu64, with its lowest 32 atoms held, in a cell of 0.90 nm² by 25 Å, with a dipole correction. Its k-mesh is 2×2 shifted for structures and 4×4 shifted for energies, which are extrapolated from a Gaussian smearing of 0.2 eV. Each energy had a search for lower electronic states. rev-vdW-DF2's also tested for a magnet, and the other methods have spin only where it found one. Wavenumbers are with the slab held still, so by the reduced mass the stretch of a bond to one of its atoms is too low, by up to about half where that atom is much the lighter. Reactants and products are each at their lowest found, and apart, from runs that aren't among those timed here. Atoms count as bonded within 1.22 times the sum of their covalent radii plus 0.1 Å, and hollows of different stacking aren't told apart.", "search": "The learned potential PET-MAD began 32 scans, and refined the lowest, which it also tried at 24 other places. Another learned potential climbed from 32 copies of the lowest tops. DFT tried 3 of the lowest paths, and a lower one may exist. Moves between sites and conformers are taken to be faster than the step. One calculator jumped between all these structures, which is the likely cause of any warning on its trajectory's energy.", "known_errors": ["Against 15 barriers of small molecules on Ru, Rh, Ir and NiAl, derived from measurements (three are those of functionals that match molecular beams, one of them RPBE), the mean absolute error was 0.41 eV (46% of the mean size) in rev-vdW-DF2, 0.50 (55%) in r²SCAN+rVV10, 0.35 (39%) in optB88-vdW and 0.16 (18%) in RPBE. On average rev-vdW-DF2 put the 7 from the gas 0.56 eV (77%) too low, the 5 splittings on the surface 0.29 eV (31%) too low and the 3 recombinations 0.28 eV (22%) too high. In rev-vdW-DF2, 29 differences between them of over 0.2 eV (0.87 on average) were 58% off, and 86% had the right sign. So rev-vdW-DF2 missed our pass mark (0.2 eV and 25%, with differences under 50% off and 85% right in sign). RPBE met it. Trends between faces are barely tested. No measured case had a halogen, a precursor or a large ligand, or was on Mo or a silicide.", "In all 26 whole reactions that were checked against tabulated enthalpies (of metal halides, carbonyls and RuO₄), all four methods put the way from the gaseous precursor to the film too far uphill, by a mean 1.6 to 1.9 eV a molecule (47% to 57% of the mean size). Their spread doesn't show this error, and how it's shared among the steps is unknown.", "A random 162 steps were searched again on PET-MAD alone, about three times as hard and from another seed. In rev-vdW-DF2 its top was over 0.1 eV lower (about 14% of a typical barrier) in 24, and that much higher in 11. Only 10 of the lower ones were converged saddles that lead to the products, and those were at most 0.5 eV lower.", "As a test of the program alone, VASP made r²SCAN+rVV10 single points on the same structures for 1099 steps of smaller fragments without spin. Its barriers differed from our DFT code's by a mean 0.004 eV (0.6% of their mean size), and by at most 0.03."], "outcome": "The top is a saddle that was converged on DFT's forces, with a negative curvature along its mode. DFT relaxations from its two sides gave the structures before and after it. Those could stop at 0.05 eV/Å, so either may be a shelf and no true minimum. It's the highest point of a path of several stages, not all of which DFT followed.", "top_above_the_reactants_eV": {"rev-vdW-DF2": 1.19, "r²SCAN+rVV10": 1.15, "optB88-vdW": 1.19, "RPBE": 1.73, "range": "0.58 eV, 44% of their mean size (0.04 eV without RPBE)"}, "reaction_energy_eV": {"rev-vdW-DF2": 1.15, "r²SCAN+rVV10": 1.11, "optB88-vdW": 1.15, "RPBE": 1.56, "range": "0.45 eV, 36% of their mean size (0.04 eV without RPBE)", "signs": "agree"}, "rates": {"about": "By transition-state theory, at kT/h over the highest in free energy of the top and the two sides, with no tunnelling, diffusion or count of equivalent paths. Where two fragments meet, a constant is per site, and is to be multiplied by both coverages. The adsorbate's atoms vibrate harmonically on a rigid slab, with imaginary modes and those under 50 cm⁻¹ raised to that, which understates the entropy of what is loosely bound.", "°C": [200, 300, 400], "forward": {"rev-vdW-DF2_zero_point_change_to_the_top_eV": -0.04, "rev-vdW-DF2_prefactor_over_the_top_at_300_°C_per_s": "4.0e+11", "log10_rate_constant_per_s": {"rev-vdW-DF2": [-0.7, 1.5, 3.0], "r²SCAN+rVV10": [-0.2, 1.8, 3.3], "optB88-vdW": [-0.7, 1.5, 3.0], "RPBE": [-6.4, -3.3, -1.0], "range": [6.2, 5.1, 4.3], "range_without_RPBE": [0.5, 0.3, 0.3]}}, "backward": {"rev-vdW-DF2_zero_point_change_to_the_top_eV": 0.0, "rev-vdW-DF2_prefactor_over_the_top_at_300_°C_per_s": "1.2e+12", "log10_rate_constant_per_s": {"rev-vdW-DF2": [11.7, 11.8, 11.8], "r²SCAN+rVV10": [11.7, 11.8, 11.8], "optB88-vdW": [11.7, 11.8, 11.8], "RPBE": [10.4, 10.7, 10.9], "range": [1.3, 1.1, 0.9], "range_without_RPBE": [0.0, 0.0, 0.0]}}}, "in_rev-vdW-DF2": {"apart": {"AlH(Me-amd)*": "Al to 3 Cu; H to 1 Cu", "AlH*": "Al to 3 Cu", "Me-amd*": "N to 1 Cu (×2)"}, "along_the_path": {"before": {"eV_against_the_top_on_the_structures_mesh": -0.52, "parting_Al1–N6_Å": 1.97, "bonded": "Al to 3 Cu; N to 1 Cu (×2)"}, "top": {"eV_against_the_top_on_the_structures_mesh": 0.0, "parting_Al1–N6_Å": 3.77, "bonded": "Al to 3 Cu; N to 1 Cu (×2)"}, "after": {"eV_against_the_top_on_the_structures_mesh": -0.05, "parting_Al1–N6_Å": 4.28, "bonded": "Al to 3 Cu; N to 2 Cu; N to 1 Cu"}}, "at_the_top": {"bonds_to_the_slab_Å": {"Al1–Cu(s)": [2.38, 2.4, 2.45], "N6–Cu(s)": [2.02], "N12–Cu(s)": [1.97]}, "own_bonds_Å": {"C2–N6": 1.47, "N6–C7": 1.35, "C7–C8": 1.51, "C7–N12": 1.33, "N12–C13": 1.46, "Al1–H17": 1.6}, "bader_charge_e": 0.41, "bader_charges_e": {"Al1": 1.59, "C2": 0.32, "N6": -1.11, "C7": 1.01, "C8": 0.01, "N12": -1.12, "C13": 0.33}, "work_function_eV": {"clean": 5.02, "with_it": 3.89}, "d_band_centre_of_the_bonded_atoms_when_clean_eV": -2.44, "largest_move_of_a_slab_atom_Å": 0.21, "wavenumbers_cm-1": "31i 42 69 84 97 102 123 170 189 201 224 241 270 294 348 375 382 422 523 553 597 804 955 1003 1020 1068 1084 1097 1124 1140 1342 1362 1375 1402 1411 1423 1430 1431 1444 1457 1496 1802 2878 2882 2935 2937 2943 2951 2953 3018 3069", "structure_Å": "Al1 0.00 0.00 1.87; C2 3.33 2.72 2.79; H3 4.30 3.08 3.19; H4 2.62 2.62 3.63; H5 2.94 3.50 2.12; N6 3.47 1.47 2.03; C7 3.83 0.37 2.72; C8 4.08 0.48 4.21; H9 4.66 1.39 4.43; H10 4.63 -0.38 4.60; H11 3.13 0.56 4.76; N12 3.95 -0.80 2.10; C13 4.23 -2.00 2.88; H14 5.27 -2.01 3.27; H15 3.53 -2.13 3.72; H16 4.13 -2.88 2.22; H17 0.19 0.03 3.46; Cu(s) -1.26 -0.83 0.01; Cu(s) 1.31 -0.84 -0.02; Cu(s) 0.05 1.43 -0.03; Cu(s) 2.61 1.39 0.21; Cu(s) 3.88 -0.88 0.13"}}, "run_times": ["a search for a fragment's poses with the learned potential PET-MAD (81 atoms): 876 s on 16 vCPUs (AMD EPYC).", "a search for a step's saddles with the learned potential PET-MAD (81 atoms): 2,047 s on 16 vCPUs (AMD EPYC).", "rev-vdW-DF2 search for a saddle and its ends in our DFT code, with the learned potential PET-MAD choosing the steps, 2 runs (81 atoms): 734 to 800 s each on 16 vCPUs (AMD EPYC, Intel Xeon).", "rev-vdW-DF2 relaxation of a slab in our DFT code (64 atoms): 33 s on 16 vCPUs (AMD EPYC).", "rev-vdW-DF2 single point on a slab in our DFT code, with a search for lower electronic states, 3 runs (64 to 81 atoms): 22 to 935 s each on 16 vCPUs (AMD EPYC, Intel Xeon).", "r²SCAN+rVV10 single point on a slab in our DFT code, with a search for lower electronic states, 2 runs (64 to 81 atoms): 210 to 264 s each on 16 vCPUs (AMD EPYC, Intel Xeon).", "optB88-vdW single point on a slab in our DFT code, with a search for lower electronic states, 2 runs (64 to 81 atoms): 73 to 77 s each on 16 vCPUs (AMD EPYC, Intel Xeon).", "RPBE single point on a slab in our DFT code, with a search for lower electronic states, 2 runs (64 to 81 atoms): 50 to 51 s each on 16 vCPUs (AMD EPYC).", "searches for saddles and their ends with a learned potential, and not DFT (81 atoms): 26 s on one shared H100.", "rev-vdW-DF2 force constants of an adsorbate by finite differences in our DFT code, 3 runs (81 atoms): 889 to 1,580 s each on 16 vCPUs (AMD EPYC, Intel Xeon)."]}